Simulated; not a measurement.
{"formula": "C3H8O6P2Zn", "space_group": "P2_1/c", "property": "relaxed structure and formation energy", "method": {"name": "r²SCAN+rVV10", "program": "dft", "known_error": "On molecular and organic crystals with hydrogen in our tests, none with a Hubbard U, it put 14 formation energies 0.1 eV per atom below their measured enthalpies, and made volumes 5% too small, on average. Its competing phases and elements may have used any of our builds. Put on one zero, their energies agreed within 0.13 meV per atom in nine of ten, but about one magnetic run in fifty ended in another state."}, "notes": ["The hull is built from a list of measured and predicted phases of these elements, in the same method. Most of those were relaxed by a learned potential and then loosely by DFT, which in a few left the potential's cell as it was.", "The formation energy leaves out zero-point energy, which matters with so much hydrogen.", "An organic compound can lie far above the hull and still keep, since its bonds change only over high barriers.", "The groups are judged by their atoms' distances, and leave out bonds to metals.", "A label such as H1 counts that element's sites, in the structure's order.", "Our list of phases has no other structure of this formula, so none was compared.", "The gap in r²SCAN+rVV10 is typically 20 to 30% too narrow, by our tests."], "structure": {"cell": {"a": 8.584, "b": 4.99, "c": 19.429, "beta": 114.15}, "sites": [["Zn", "4e", 0.1257, 0.0798, 0.1906], ["H", "4e", 0.1102, 0.1566, 0.5182], ["H", "4e", 0.1246, 0.7039, 0.4657], ["H", "4e", 0.1319, 0.1127, 0.3884], ["H", "4e", 0.3323, 0.1858, 0.5549], ["H", "4e", 0.3477, 0.7086, 0.5091], ["H", "4e", 0.355, 0.1139, 0.4336], ["H", "4e", 0.4632, 0.0249, 0.8615], ["H", "4e", 0.4661, 0.1013, 0.3121], ["C", "4e", 0.2286, 0.0405, 0.5412], ["C", "4e", 0.2354, 0.6625, 0.9834], ["C", "4e", 0.2431, 0.5176, 0.9156], ["P", "4e", 0.2534, 0.7332, 0.8441], ["P", "4e", 0.2502, 0.6086, 0.1286], ["O", "4e", 0.0962, 0.5932, 0.3088], ["O", "4e", 0.1276, 0.6574, 0.6115], ["O", "4e", 0.2379, 0.0989, 0.6825], ["O", "4e", 0.2896, 0.5641, 0.7865], ["O", "4e", 0.4161, 0.5916, 0.3896], ["O", "4e", 0.438, 0.7332, 0.1655]], "relaxed_in": "r²SCAN+rVV10", "before_relaxation": {"source": "a measured one from the Crystallography Open Database", "space_group": "P2_1/c", "cell": {"a": 8.595, "b": 5.056, "c": 19.575, "beta": 112.65}, "sites": [["Zn", "4e", 0.1302, 0.0709, 0.191], ["H", "4e", 0.124, 0.1364, 0.5209], ["H", "4e", 0.1408, 0.7213, 0.4704], ["H", "4e", 0.143, 0.0941, 0.396], ["H", "4e", 0.3237, 0.1735, 0.5502], ["H", "4e", 0.3427, 0.7283, 0.5072], ["H", "4e", 0.3441, 0.0966, 0.432], ["H", "4e", 0.4274, 0.0055, 0.856], ["H", "4e", 0.4904, 0.0985, 0.319], ["C", "4e", 0.233, 0.0417, 0.5419], ["C", "4e", 0.2404, 0.6612, 0.9849], ["C", "4e", 0.244, 0.5201, 0.9164], ["P", "4e", 0.2496, 0.7308, 0.8446], ["P", "4e", 0.2548, 0.5975, 0.1293], ["O", "4e", 0.0948, 0.6014, 0.3124], ["O", "4e", 0.1341, 0.6741, 0.6153], ["O", "4e", 0.2414, 0.1132, 0.6806], ["O", "4e", 0.283, 0.5628, 0.7872], ["O", "4e", 0.4097, 0.5955, 0.3863], ["O", "4e", 0.4386, 0.7205, 0.1645]]}}, "values": {"formation_energy_eV_per_atom": -1.105, "energy_above_hull_meV_per_atom": 41, "cohesive_energy_eV_per_atom": 4.49, "band_gap_eV": 5.79, "gap_is_direct": false, "least_direct_gap_eV": 5.81, "density_g_per_cm3": 2.34, "volume_Å3_per_atom": 9.49, "magnetic_order": "none", "covalent_groups_of_non_metals_per_formula_unit": {"C3H8O6P2": 1}, "dimensions_of_bonding": 2, "is_polar": false, "nearest_neighbours_Å": {"H–O": 0.99, "H–C": 1.09, "P–O": 1.51, "Zn–O": 1.91}, "neighbours": {"Zn": "4 O (2 at 1.91, 1 at 1.95 and 1 at 1.96 Å) [ZnO₄ tetrahedron, angles 101 to 121°]", "H1, H2, H3, H4, H5 and H6": "1 C at 1.09 to 1.10 Å", "H7 and H8": "1 O at 0.99 to 1.00 Å, facing 1 O at 1.62 to 1.68 Å (O–H···O 165 to 166°)", "C1 and C3": "2 H at 1.09 to 1.10 Å (106° apart), 1 C at 1.53 Å and 1 P at 1.79 Å (C–C–P 114 to 115°)", "C2": "2 H at 1.09 and 1.10 Å (106° apart) and 2 C at 1.53 Å (C–C–C 110°)", "P1 and P2": "3 O at 1.51 to 1.60 Å and 1 C at 1.79 Å", "O1, O2, O3 and O4": "1 P at 1.51 to 1.53 Å and 1 Zn at 1.91 to 1.96 Å (P–O–Zn 122 to 145°)", "O5 and O6": "1 H at 0.99 to 1.00 Å and 1 P at 1.58 to 1.60 Å"}, "lowest_mixture_of_other_formulas": [{"formula": "CH4", "space_group": "I-43m", "share_of_atoms": 0.5, "formation_energy_eV_per_atom": -0.258, "structure_is_from": "the Materials Project"}, {"formula": "ZnP2O6", "space_group": "C2/c", "share_of_atoms": 0.45, "formation_energy_eV_per_atom": -2.262, "structure_is_from": "the Materials Project"}, {"formula": "C", "share_of_atoms": 0.05}], "energy_above_that_mixture_meV_per_atom": 41}, "measured": ["Measured at 100 K: a = 8.595 Å, b = 5.056 Å, c = 19.575 Å and β = 112.65° (Gagnon et al., Crystal Growth & Design, 2014; COD 4511413). The relaxed volume is 3.3% smaller. In the measured cell, the relaxed fractional coordinates put every atom but H within 0.12 Å of its measured place, and every H within 0.31 Å. A measured place of H is often rough, above all where it was found with X-rays, which hardly see H and put it too near the atom that it is bonded to.", "Measured: volume 9.81 Å³/atom (100 K, diffraction)."], "notes_on_the_results": {"notes": ["DFT reaches this structure both by itself and after a learned potential has taken the relaxation's first steps. No distortion of lower symmetry was looked for, except any that an order of spins or orbitals brings, so the crystal may be unstable against one.", "Through its 4 O, Zn shares corners with 4 P. Through its 1 C and 3 O, each P shares corners with 2 Zn.", "The strongest bonds, judged by their lengths, form layers, and the shortest contact between those is H–O at 1.62 Å. Between atoms other than H it is O–O at 2.60 Å.", "The formation energy is relative to hcp Zn, H₂ molecules, graphite, black P (measured enthalpies usually start from red P or else from white P, which lies higher) and O₂ molecules.", "The relaxed crystal is itself among the listed phases, and the Materials Project or the COD lists a sample in its space group.", "No moments survive from a start with parallel spins.", "The band gap is indirect, from the zone-boundary point k = (0.5, 0, 0) to Γ. The least direct gap lies at Γ. Here k is in the reciprocal axes of the conventional cell."]}, "run_times": {"relaxation_and_ground_state": ["The learned potential PET-MAD, first guess at the structure, which DFT may not use (80 atoms): 42 s on 4 vCPUs (AMD EPYC).", "r²SCAN+rVV10 single point, 2 runs (80 atoms, 12 k-points, spin-polarised): 16 to 23 s each on 16 vCPUs (AMD EPYC).", "r²SCAN+rVV10 relaxation, 4 runs (80 atoms): from 11 s (8 k-points, 3 steps) to 45 s (12 k-points, 12 steps) on 16 vCPUs (AMD EPYC), summing to 1.9 min.", "r²SCAN+rVV10 single point with band energies, 2 runs (80 atoms, 12 k-points): 19 s (bands at 21 k-points) and 32 s (bands at 53 k-points) on 16 vCPUs (AMD EPYC).", "Together these used 56 vCPU-minutes."]}}